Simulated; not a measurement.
{"material": "amorphous Ba₀.₇B₀.₃O₁.₁₅ on 4H-SiC", "family": "amorphous insulators on GaN and silicon carbide", "design": {"channel": "4H-SiC", "host": "Ba", "guest": "B", "share": 0.3, "nitrogen": 0}, "what": "one periodic stack of amorphous Ba₀.₇B₀.₃O₁.₁₅ and 4H-SiC(0001), with two interfaces", "formula": "Ba28B12C120H24O58Si120", "method": "Quenched from the melt with the learned potential PET-MAD, and partly relaxed in r²SCAN with the channel's inner planes held. The barriers use this stack's line-up, HSE06 edges for the channel, and dielectric-dependent PBE0 edges for the vibrating glass. The channel is two mirrored halves, whose backs are capped with hydrogen and face each other across a gap.", "check_against_measurements": {"summary": "Barriers for holes were compared with 18 photoemission values from three groups, mostly of simple oxides on GaN. A change of insulator within one group's values was 0.63 eV off, against 1.03 eV for predicting no change, but among the metal oxides alone it was hardly better than predicting no change. Barriers for electrons failed the same check (1.6 eV off, no better than no change), and oxynitrides, the interface's own dipole and the other properties are unchecked.", "properties": {"barrier for holes": {"bar": "missed, with an error in a change of 0.63 eV, where 0.5 was allowed and predicting no change gives 1.03", "least_change_taken_as_resolved": "0.65 eV"}}, "failed": {"barrier for electrons": "an error in a change of 1.63 eV, against a bar of 0.50 and 1.60 for predicting no change"}}, "known_limit": "Against 12 measured cases on GaN and SiC, ten of this method's conduction edges were within about 0.8 eV, as often high as low. MgO's was about 3 eV too low, and that of an oxide of Al and Ti 1.5 eV too high. So a change in the barrier for electrons between insulators was no better than predicting none.", "caveats": ["By our own rule, a cell is partly crystallised if its cations' strongest Bragg peak is over half a perfect crystal's. Glassy ones have 0.15 to 0.4 of it, and some lie between.", "The hybrid's gaps of these glasses can miss those of real films by about 2 eV either way. Silica's is 9.9 eV against a measured 8.9 (Afanas'ev and Stesmans, 2000), and MgO's barriers on GaN are 2.3 eV for holes and 0.1 for electrons, against a measured 1.2 and 2.8 (Supardan and colleagues, 2019)."], "quench_ps": 13.8, "partly_crystallised": false, "strongest_bragg_peak_of_the_cations": 0.19, "barriers_ev": {"electrons": -0.165, "holes": 2.099}, "r2scan_gap_at_one_k_point_ev": 1.412, "largest_force_left_ev_angstrom": 0.293, "structure_from_learned_potential": {"lattice_angstrom": [[9.228, 5.328, 0.0], [-9.228, 5.328, 0.0], [0.0, 0.0, 49.473]], "sites_fractional": [["Si", 0.0006, 0.4956, 0.5561], ["Si", 0.1679, 0.8324, 0.5572], ["Si", 0.9951, 0.9987, 0.5561], ["Si", 0.1681, 0.3289, 0.5551], ["Si", 0.3332, 0.6636, 0.5558], ["Si", 0.3402, 0.1701, 0.5558], ["Si", 0.5055, 0.5024, 0.5521], ["Si", 0.6658, 0.8404, 0.5531], ["Si", 0.5032, 0.0021, 0.5534], ["Si", 0.6696, 0.3427, 0.5528], ["Si", 0.8321, 0.6674, 0.5536], ["Si", 0.8304, 0.1655, 0.5515], ["C", 0.1665, 0.6652, 0.5431], ["C", 0.3342, 0.9996, 0.5429], ["C", 0.1677, 0.1629, 0.5426], ["C", 0.3346, 0.4983, 0.542], ["C", 0.4973, 0.8329, 0.541], ["C", 0.5013, 0.3348, 0.5402], ["C", 0.6689, 0.6731, 0.5409], ["C", 0.8335, 0.0008, 0.5402], ["C", 0.6659, 0.1719, 0.5407], ["C", 0.8383, 0.5039, 0.5411], ["C", 0.001, 0.8339, 0.5431], ["C", 0.0014, 0.3316, 0.5417], ["Si", 0.1664, 0.6666, 0.5042], ["Si", 0.3329, 0.9995, 0.5039], ["Si", 0.1667, 0.1657, 0.504], ["Si", 0.3331, 0.4995, 0.5035], ["Si", 0.4989, 0.8328, 0.5031], ["Si", 0.4995, 0.3329, 0.5027], ["Si", 0.6673, 0.6683, 0.5028], ["Si", 0.8339, 0.9999, 0.5027], ["Si", 0.6661, 0.1678, 0.5027], ["Si", 0.8349, 0.501, 0.5031], ["Si", 0.0006, 0.8335, 0.504], ["Si", 0.0007, 0.3334, 0.5033], ["C", 0.1667, 0.5, 0.4904], ["C", 0.3333, 0.8333, 0.4904], ["C", 0.1667, 1.0, 0.4904], ["C", 0.3333, 0.3333, 0.4904], ["C", 0.5, 0.6667, 0.4904], ["C", 0.5, 0.1667, 0.4904], ["C", 0.6667, 0.5, 0.4904], ["C", 0.8333, 0.8333, 0.4904], ["C", 0.6667, 1.0, 0.4904], ["C", 0.8333, 0.3333, 0.4904], ["C", 0.0, 0.6667, 0.4904], ["C", 0.0, 0.1667, 0.4904], ["Si", 0.1667, 0.5, 0.4521], ["Si", 0.3333, 0.8333, 0.4521], ["Si", 0.1667, 1.0, 0.4521], ["Si", 0.3333, 0.3333, 0.4521], ["Si", 0.5, 0.6667, 0.4521], ["Si", 0.5, 0.1667, 0.4521], ["Si", 0.6667, 0.5, 0.4521], ["Si", 0.8333, 0.8333, 0.4521], ["Si", 0.6667, 1.0, 0.4521], ["Si", 0.8333, 0.3333, 0.4521], ["Si", 0.0, 0.6667, 0.4521], ["Si", 0.0, 0.1667, 0.4521], ["C", 0.1667, 0.6667, 0.4394], ["C", 0.3333, 0.0, 0.4394], ["C", 0.1667, 0.1667, 0.4394], ["C", 0.3333, 0.5, 0.4394], ["C", 0.5, 0.8333, 0.4394], ["C", 0.5, 0.3333, 0.4394], ["C", 0.6667, 0.6667, 0.4394], ["C", 0.8333, 0.0, 0.4394], ["C", 0.6667, 0.1667, 0.4394], ["C", 0.8333, 0.5, 0.4394], ["C", 0.0, 0.8333, 0.4394], ["C", 0.0, 0.3333, 0.4394], ["Si", 0.1667, 0.6667, 0.4012], ["Si", 0.3333, 0.0, 0.4012], ["Si", 0.1667, 0.1667, 0.4012], ["Si", 0.3333, 0.5, 0.4012], ["Si", 0.5, 0.8333, 0.4012], ["Si", 0.5, 0.3333, 0.4012], ["Si", 0.6667, 0.6667, 0.4012], ["Si", 0.8333, 0.0, 0.4012], ["Si", 0.6667, 0.1667, 0.4012], ["Si", 0.8333, 0.5, 0.4012], ["Si", 0.0, 0.8333, 0.4012], ["Si", 0.0, 0.3333, 0.4012], ["C", 1.0, 0.5, 0.3886], ["C", 0.1667, 0.8333, 0.3886], ["C", 0.0, 0.0, 0.3886], ["C", 0.1667, 0.3333, 0.3886], ["C", 0.3333, 0.6667, 0.3886], ["C", 0.3333, 0.1667, 0.3886], ["C", 0.5, 0.5, 0.3886], ["C", 0.6667, 0.8333, 0.3886], ["C", 0.5, 1.0, 0.3886], ["C", 0.6667, 0.3333, 0.3886], ["C", 0.8333, 0.6667, 0.3886], ["C", 0.8333, 0.1667, 0.3886], ["Si", 1.0, 0.5, 0.3504], ["Si", 0.1667, 0.8333, 0.3504], ["Si", 0.0, 0.0, 0.3504], ["Si", 0.1667, 0.3333, 0.3504], ["Si", 0.3333, 0.6667, 0.3504], ["Si", 0.3333, 0.1667, 0.3504], ["Si", 0.5, 0.5, 0.3504], ["Si", 0.6667, 0.8333, 0.3504], ["Si", 0.5, 1.0, 0.3504], ["Si", 0.6667, 0.3333, 0.3504], ["Si", 0.8333, 0.6667, 0.3504], ["Si", 0.8333, 0.1667, 0.3504], ["C", 0.1667, 0.6667, 0.3376], ["C", 0.3333, 0.0, 0.3376], ["C", 0.1667, 0.1667, 0.3376], ["C", 0.3333, 0.5, 0.3376], ["C", 0.5, 0.8333, 0.3376], ["C", 0.5, 0.3333, 0.3376], ["C", 0.6667, 0.6667, 0.3376], ["C", 0.8333, 0.0, 0.3376], ["C", 0.6667, 0.1667, 0.3376], ["C", 0.8333, 0.5, 0.3376], ["C", 0.0, 0.8333, 0.3376], ["C", 0.0, 0.3333, 0.3376], ["H", 0.1667, 0.6667, 0.316], ["H", 0.3333, 0.0, 0.316], ["H", 0.1667, 0.1667, 0.316], ["H", 0.3333, 0.5, 0.316], ["H", 0.5, 0.8333, 0.316], ["H", 0.5, 0.3333, 0.316], ["H", 0.6667, 0.6667, 0.316], ["H", 0.8333, 0.0, 0.316], ["H", 0.6667, 0.1667, 0.316], ["H", 0.8333, 0.5, 0.316], ["H", 0.0, 0.8333, 0.316], ["H", 0.0, 0.3333, 0.316], ["Si", 0.001, 0.4988, 0.0024], ["Si", 0.16, 0.8319, 0.9973], ["Si", 0.0033, 0.0073, 0.9986], ["Si", 0.1645, 0.3396, 0.0013], ["Si", 0.3295, 0.6692, 0.9972], ["Si", 0.3354, 0.1641, 0.9998], ["Si", 0.4979, 0.5032, 0.997], ["Si", 0.6693, 0.8386, 0.9968], ["Si", 0.4952, 0.0015, 0.9999], ["Si", 0.6679, 0.3353, 0.0081], ["Si", 0.83, 0.6646, 0.9991], ["Si", 0.8414, 0.1748, 0.0026], ["C", 0.1652, 0.6693, 0.0124], ["C", 0.3294, 0.9979, 0.0127], ["C", 0.1722, 0.1722, 0.0119], ["C", 0.3346, 0.5045, 0.0118], ["C", 0.5004, 0.8366, 0.0107], ["C", 0.4998, 0.3353, 0.012], ["C", 0.6645, 0.6684, 0.0112], ["C", 0.8345, 0.0031, 0.0122], ["C", 0.6663, 0.1665, 0.013], ["C", 0.8343, 0.5015, 0.014], ["C", 0.9966, 0.8349, 0.0116], ["C", 0.0021, 0.3367, 0.0162], ["Si", 0.1673, 0.6677, 0.0504], ["Si", 0.3315, 0.9984, 0.0507], ["Si", 0.1675, 0.1671, 0.0505], ["Si", 0.3341, 0.5018, 0.0501], ["Si", 0.4998, 0.8332, 0.0497], ["Si", 0.4989, 0.3341, 0.0513], ["Si", 0.666, 0.6679, 0.0498], ["Si", 0.8335, 0.9994, 0.0504], ["Si", 0.6663, 0.1654, 0.0519], ["Si", 0.8343, 0.5014, 0.0521], ["Si", 0.9993, 0.8338, 0.05], ["Si", 0.0012, 0.334, 0.0525], ["C", 0.1667, 0.5, 0.0635], ["C", 0.3333, 0.8333, 0.0635], ["C", 0.1667, 1.0, 0.0635], ["C", 0.3333, 0.3333, 0.0635], ["C", 0.5, 0.6667, 0.0635], ["C", 0.5, 0.1667, 0.0635], ["C", 0.6667, 0.5, 0.0635], ["C", 0.8333, 0.8333, 0.0635], ["C", 0.6667, 1.0, 0.0635], ["C", 0.8333, 0.3333, 0.0635], ["C", 0.0, 0.6667, 0.0635], ["C", 0.0, 0.1667, 0.0635], ["Si", 0.1667, 0.5, 0.1018], ["Si", 0.3333, 0.8333, 0.1018], ["Si", 0.1667, 1.0, 0.1018], ["Si", 0.3333, 0.3333, 0.1018], ["Si", 0.5, 0.6667, 0.1018], ["Si", 0.5, 0.1667, 0.1018], ["Si", 0.6667, 0.5, 0.1018], ["Si", 0.8333, 0.8333, 0.1018], ["Si", 0.6667, 1.0, 0.1018], ["Si", 0.8333, 0.3333, 0.1018], ["Si", 0.0, 0.6667, 0.1018], ["Si", 0.0, 0.1667, 0.1018], ["C", 0.1667, 0.6667, 0.1145], ["C", 0.3333, 0.0, 0.1145], ["C", 0.1667, 0.1667, 0.1145], ["C", 0.3333, 0.5, 0.1145], ["C", 0.5, 0.8333, 0.1145], ["C", 0.5, 0.3333, 0.1145], ["C", 0.6667, 0.6667, 0.1145], ["C", 0.8333, 0.0, 0.1145], ["C", 0.6667, 0.1667, 0.1145], ["C", 0.8333, 0.5, 0.1145], ["C", 0.0, 0.8333, 0.1145], ["C", 0.0, 0.3333, 0.1145], ["Si", 0.1667, 0.6667, 0.1527], ["Si", 0.3333, 0.0, 0.1527], ["Si", 0.1667, 0.1667, 0.1527], ["Si", 0.3333, 0.5, 0.1527], ["Si", 0.5, 0.8333, 0.1527], ["Si", 0.5, 0.3333, 0.1527], ["Si", 0.6667, 0.6667, 0.1527], ["Si", 0.8333, 0.0, 0.1527], ["Si", 0.6667, 0.1667, 0.1527], ["Si", 0.8333, 0.5, 0.1527], ["Si", 0.0, 0.8333, 0.1527], ["Si", 0.0, 0.3333, 0.1527], ["C", 1.0, 0.5, 0.1653], ["C", 0.1667, 0.8333, 0.1653], ["C", 0.0, 0.0, 0.1653], ["C", 0.1667, 0.3333, 0.1653], ["C", 0.3333, 0.6667, 0.1653], ["C", 0.3333, 0.1667, 0.1653], ["C", 0.5, 0.5, 0.1653], ["C", 0.6667, 0.8333, 0.1653], ["C", 0.5, 1.0, 0.1653], ["C", 0.6667, 0.3333, 0.1653], ["C", 0.8333, 0.6667, 0.1653], ["C", 0.8333, 0.1667, 0.1653], ["Si", 1.0, 0.5, 0.2036], ["Si", 0.1667, 0.8333, 0.2036], ["Si", 0.0, 0.0, 0.2036], ["Si", 0.1667, 0.3333, 0.2036], ["Si", 0.3333, 0.6667, 0.2036], ["Si", 0.3333, 0.1667, 0.2036], ["Si", 0.5, 0.5, 0.2036], ["Si", 0.6667, 0.8333, 0.2036], ["Si", 0.5, 1.0, 0.2036], ["Si", 0.6667, 0.3333, 0.2036], ["Si", 0.8333, 0.6667, 0.2036], ["Si", 0.8333, 0.1667, 0.2036], ["C", 0.1667, 0.6667, 0.2163], ["C", 0.3333, 0.0, 0.2163], ["C", 0.1667, 0.1667, 0.2163], ["C", 0.3333, 0.5, 0.2163], ["C", 0.5, 0.8333, 0.2163], ["C", 0.5, 0.3333, 0.2163], ["C", 0.6667, 0.6667, 0.2163], ["C", 0.8333, 0.0, 0.2163], ["C", 0.6667, 0.1667, 0.2163], ["C", 0.8333, 0.5, 0.2163], ["C", 0.0, 0.8333, 0.2163], ["C", 0.0, 0.3333, 0.2163], ["H", 0.1667, 0.6667, 0.238], ["H", 0.3333, 0.0, 0.238], ["H", 0.1667, 0.1667, 0.238], ["H", 0.3333, 0.5, 0.238], ["H", 0.5, 0.8333, 0.238], ["H", 0.5, 0.3333, 0.238], ["H", 0.6667, 0.6667, 0.238], ["H", 0.8333, 0.0, 0.238], ["H", 0.6667, 0.1667, 0.238], ["H", 0.8333, 0.5, 0.238], ["H", 0.0, 0.8333, 0.238], ["H", 0.0, 0.3333, 0.238], ["O", 0.6583, 0.503, 0.6255], ["Ba", 0.7543, 0.8147, 0.6293], ["Ba", 0.0379, 0.6641, 0.7524], ["B", 0.3885, 0.7794, 0.758], ["O", 0.9305, 0.2135, 0.7347], ["O", 0.8698, 0.6357, 0.892], ["B", 0.2535, 0.6743, 0.8618], ["O", 0.6863, 0.0242, 0.6248], ["O", 0.9973, 0.8467, 0.6626], ["O", 0.6787, 0.8494, 0.9641], ["Ba", 0.4746, 0.6841, 0.9251], ["O", 0.3583, 0.0174, 0.6528], ["O", 0.6751, 0.379, 0.5857], ["O", 0.3604, 0.1594, 0.9663], ["Ba", 0.748, 0.0837, 0.9292], ["Ba", 0.1122, 0.4513, 0.8067], ["Ba", 0.4001, 0.4983, 0.7524], ["Ba", 0.3964, 0.8298, 0.626], ["O", 0.8876, 0.5976, 0.6766], ["O", 0.585, 0.1267, 0.793], ["O", 0.6257, 0.6238, 0.792], ["B", 0.676, 0.0127, 0.596], ["Ba", 0.0994, 0.636, 0.9292], ["O", 0.1084, 0.4706, 0.7342], ["Ba", 0.9726, 0.6361, 0.6221], ["O", 0.0295, 0.844, 0.7906], ["Ba", 0.9564, 0.6982, 0.836], ["O", 0.9916, 0.4752, 0.5888], ["O", 0.3388, 0.6556, 0.5883], ["Ba", 0.9067, 0.3726, 0.6969], ["B", 0.0572, 0.3284, 0.7448], ["O", 0.1528, 0.8317, 0.965], ["O", 0.988, 0.4706, 0.9699], ["B", 0.9966, 0.3452, 0.9586], ["O", 0.2761, 0.7042, 0.8892], ["B", 0.6591, 0.3813, 0.7258], ["O", 0.9259, 0.5119, 0.8024], ["O", 0.6061, 0.2854, 0.7043], ["B", 0.6289, 0.0441, 0.808], ["O", 0.6094, 0.9149, 0.8919], ["B", 0.2197, 0.3657, 0.6741], ["O", 0.5364, 0.0101, 0.5868], ["Ba", 0.3241, 0.6739, 0.6948], ["Ba", 0.5997, 0.5187, 0.6791], ["O", 0.7154, 0.9951, 0.7965], ["O", 0.3366, 0.6982, 0.7819], ["B", 0.7501, 0.648, 0.8848], ["O", 0.953, 0.0512, 0.9034], ["Ba", 0.301, 0.9259, 0.8004], ["Ba", 0.677, 0.4128, 0.7885], ["O", 0.5074, 0.6945, 0.6572], ["O", 0.6393, 0.6022, 0.9036], ["B", 0.6654, 0.5053, 0.5964], ["Ba", 0.1697, 0.2204, 0.9291], ["O", 0.0164, 0.0308, 0.9665], ["O", 0.3187, 0.4182, 0.6951], ["Ba", 0.6597, 0.0887, 0.7457], ["O", 0.7694, 0.3859, 0.7416], ["O", 0.4684, 0.1332, 0.926], ["O", 0.3203, 0.6698, 0.9651], ["Ba", 0.9804, 0.2654, 0.6201], ["O", 0.8651, 0.2135, 0.9707], ["O", 0.1682, 0.8329, 0.5904], ["Ba", 0.8202, 0.8569, 0.7713], ["O", 0.5399, 0.5094, 0.5849], ["O", 0.2034, 0.251, 0.6582], ["O", 0.8014, 0.6446, 0.5872], ["O", 0.746, 0.7153, 0.861], ["O", 0.0852, 0.7809, 0.7025], ["O", 0.5749, 0.9997, 0.8337], ["Ba", 0.9011, 0.8336, 0.9332], ["O", 0.1437, 0.4373, 0.6664], ["Ba", 0.6565, 0.4284, 0.9353], ["O", 0.1339, 0.3144, 0.7658], ["Ba", 0.523, 0.712, 0.8269], ["O", 0.1682, 0.321, 0.5879], ["Ba", 0.8164, 0.9874, 0.8621], ["O", 0.4986, 0.0332, 0.9668], ["O", 0.4908, 0.4865, 0.9646], ["O", 0.821, 0.6313, 0.9673], ["B", 0.4359, 0.1017, 0.9522], ["Ba", 0.369, 0.4792, 0.6207], ["O", 0.3651, 0.1815, 0.5884], ["Ba", 0.1701, 0.0461, 0.6212], ["O", 0.1311, 0.3462, 0.9692], ["Ba", 0.5681, 0.2063, 0.6251], ["O", 0.9949, 0.3446, 0.9306], ["O", 0.6639, 0.8731, 0.5862], ["O", 0.9724, 0.9895, 0.5887], ["O", 0.4888, 0.7703, 0.7414], ["O", 0.2664, 0.5661, 0.8496], ["B", 0.9893, 0.7431, 0.6809], ["O", 0.7992, 0.1416, 0.5843], ["Ba", 0.435, 0.9802, 0.8782], ["Ba", 0.2579, 0.0632, 0.6919], ["O", 0.2294, 0.7705, 0.8458], ["O", 0.6096, 0.475, 0.732], ["O", 0.3375, 0.8714, 0.7509]]}, "structure_after_r2scan": {"lattice_angstrom": [[9.228, 5.328, 0.0], [-9.228, 5.328, 0.0], [0.0, 0.0, 49.473]], "sites_fractional": [["Si", 0.0, 0.4941, 0.5555], ["Si", 0.1666, 0.8298, 0.5567], ["Si", 0.9945, 0.9977, 0.5556], ["Si", 0.1676, 0.3278, 0.5547], ["Si", 0.333, 0.6612, 0.5553], ["Si", 0.3389, 0.1687, 0.5557], ["Si", 0.5055, 0.5012, 0.552], ["Si", 0.6654, 0.839, 0.5527], ["Si", 0.5025, 0.0009, 0.5532], ["Si", 0.6688, 0.3403, 0.5527], ["Si", 0.8321, 0.6658, 0.5534], ["Si", 0.8298, 0.1643, 0.5512], ["C", 0.1664, 0.6636, 0.5428], ["C", 0.3334, 0.9984, 0.5429], ["C", 0.1671, 0.1619, 0.5424], ["C", 0.3346, 0.4967, 0.5418], ["C", 0.4967, 0.8316, 0.5409], ["C", 0.5007, 0.3334, 0.5403], ["C", 0.6687, 0.6719, 0.5409], ["C", 0.833, 0.9999, 0.54], ["C", 0.6655, 0.1706, 0.5406], ["C", 0.8373, 0.502, 0.541], ["C", 0.0004, 0.8326, 0.5429], ["C", 0.0008, 0.3303, 0.5415], ["Si", 0.1664, 0.6662, 0.5041], ["Si", 0.3329, 0.9993, 0.5039], ["Si", 0.1667, 0.1654, 0.5039], ["Si", 0.3333, 0.4991, 0.5034], ["Si", 0.4987, 0.8326, 0.503], ["Si", 0.4994, 0.3326, 0.5027], ["Si", 0.6672, 0.6683, 0.5028], ["Si", 0.8338, 0.9998, 0.5026], ["Si", 0.6659, 0.1677, 0.5026], ["Si", 0.8348, 0.5007, 0.503], ["Si", 0.0003, 0.8332, 0.5039], ["Si", 0.0005, 0.333, 0.5032], ["C", 0.1667, 0.5, 0.4904], ["C", 0.3333, 0.8333, 0.4904], ["C", 0.1667, 1.0, 0.4904], ["C", 0.3333, 0.3333, 0.4904], ["C", 0.5, 0.6667, 0.4904], ["C", 0.5, 0.1667, 0.4904], ["C", 0.6667, 0.5, 0.4904], ["C", 0.8333, 0.8333, 0.4904], ["C", 0.6667, 1.0, 0.4904], ["C", 0.8333, 0.3333, 0.4904], ["C", 0.0, 0.6667, 0.4904], ["C", 0.0, 0.1667, 0.4904], ["Si", 0.1667, 0.5, 0.4521], ["Si", 0.3333, 0.8333, 0.4521], ["Si", 0.1667, 1.0, 0.4521], ["Si", 0.3333, 0.3333, 0.4521], ["Si", 0.5, 0.6667, 0.4521], ["Si", 0.5, 0.1667, 0.4521], ["Si", 0.6667, 0.5, 0.4521], ["Si", 0.8333, 0.8333, 0.4521], ["Si", 0.6667, 1.0, 0.4521], ["Si", 0.8333, 0.3333, 0.4521], ["Si", 0.0, 0.6667, 0.4521], ["Si", 0.0, 0.1667, 0.4521], ["C", 0.1667, 0.6667, 0.4394], ["C", 0.3333, 0.0, 0.4394], ["C", 0.1667, 0.1667, 0.4394], ["C", 0.3333, 0.5, 0.4394], ["C", 0.5, 0.8333, 0.4394], ["C", 0.5, 0.3333, 0.4394], ["C", 0.6667, 0.6667, 0.4394], ["C", 0.8333, 0.0, 0.4394], ["C", 0.6667, 0.1667, 0.4394], ["C", 0.8333, 0.5, 0.4394], ["C", 0.0, 0.8333, 0.4394], ["C", 0.0, 0.3333, 0.4394], ["Si", 0.1667, 0.6667, 0.4012], ["Si", 0.3333, 0.0, 0.4012], ["Si", 0.1667, 0.1667, 0.4012], ["Si", 0.3333, 0.5, 0.4012], ["Si", 0.5, 0.8333, 0.4012], ["Si", 0.5, 0.3333, 0.4012], ["Si", 0.6667, 0.6667, 0.4012], ["Si", 0.8333, 0.0, 0.4012], ["Si", 0.6667, 0.1667, 0.4012], ["Si", 0.8333, 0.5, 0.4012], ["Si", 0.0, 0.8333, 0.4012], ["Si", 0.0, 0.3333, 0.4012], ["C", 1.0, 0.5, 0.3886], ["C", 0.1667, 0.8333, 0.3886], ["C", 0.0, 0.0, 0.3886], ["C", 0.1667, 0.3333, 0.3886], ["C", 0.3333, 0.6667, 0.3886], ["C", 0.3333, 0.1667, 0.3886], ["C", 0.5, 0.5, 0.3886], ["C", 0.6667, 0.8333, 0.3886], ["C", 0.5, 1.0, 0.3886], ["C", 0.6667, 0.3333, 0.3886], ["C", 0.8333, 0.6667, 0.3886], ["C", 0.8333, 0.1667, 0.3886], ["Si", 1.0, 0.5, 0.3504], ["Si", 0.1667, 0.8333, 0.3504], ["Si", 0.0, 0.0, 0.3504], ["Si", 0.1667, 0.3333, 0.3504], ["Si", 0.3333, 0.6667, 0.3504], ["Si", 0.3333, 0.1667, 0.3504], ["Si", 0.5, 0.5, 0.3504], ["Si", 0.6667, 0.8333, 0.3504], ["Si", 0.5, 1.0, 0.3504], ["Si", 0.6667, 0.3333, 0.3504], ["Si", 0.8333, 0.6667, 0.3504], ["Si", 0.8333, 0.1667, 0.3504], ["C", 0.1667, 0.6667, 0.3376], ["C", 0.3333, 0.0, 0.3376], ["C", 0.1667, 0.1667, 0.3376], ["C", 0.3333, 0.5, 0.3376], ["C", 0.5, 0.8333, 0.3376], ["C", 0.5, 0.3333, 0.3376], ["C", 0.6667, 0.6667, 0.3376], ["C", 0.8333, 0.0, 0.3376], ["C", 0.6667, 0.1667, 0.3376], ["C", 0.8333, 0.5, 0.3376], ["C", 0.0, 0.8333, 0.3376], ["C", 0.0, 0.3333, 0.3376], ["H", 0.1667, 0.6667, 0.316], ["H", 0.3333, 0.0, 0.316], ["H", 0.1667, 0.1667, 0.316], ["H", 0.3333, 0.5, 0.316], ["H", 0.5, 0.8333, 0.316], ["H", 0.5, 0.3333, 0.316], ["H", 0.6667, 0.6667, 0.316], ["H", 0.8333, 0.0, 0.316], ["H", 0.6667, 0.1667, 0.316], ["H", 0.8333, 0.5, 0.316], ["H", 0.0, 0.8333, 0.316], ["H", 0.0, 0.3333, 0.316], ["Si", 0.0007, 0.4978, 0.0017], ["Si", 0.1623, 0.8301, 0.9975], ["Si", 0.0002, 0.0046, 0.9978], ["Si", 0.1624, 0.3363, 0.0012], ["Si", 0.3312, 0.6664, 0.9971], ["Si", 0.3333, 0.1614, 0.0003], ["Si", 0.4974, 0.4991, 0.9973], ["Si", 0.6672, 0.835, 0.9976], ["Si", 0.4944, 0.0005, 0.9996], ["Si", 0.6666, 0.3333, 0.0087], ["Si", 0.829, 0.6654, 0.9984], ["Si", 0.838, 0.1737, 0.0022], ["C", 0.1658, 0.6669, 0.012], ["C", 0.3289, 0.996, 0.0128], ["C", 0.1693, 0.1692, 0.0115], ["C", 0.3334, 0.5011, 0.0116], ["C", 0.4991, 0.8351, 0.0107], ["C", 0.4982, 0.3326, 0.0123], ["C", 0.6635, 0.6657, 0.0114], ["C", 0.8333, 0.0024, 0.0119], ["C", 0.6644, 0.1644, 0.0132], ["C", 0.8338, 0.5013, 0.0131], ["C", 0.9971, 0.8339, 0.011], ["C", 0.0002, 0.3352, 0.0157], ["Si", 0.1673, 0.667, 0.0502], ["Si", 0.3313, 0.9978, 0.0507], ["Si", 0.1669, 0.1664, 0.0503], ["Si", 0.3339, 0.5012, 0.05], ["Si", 0.4992, 0.833, 0.0497], ["Si", 0.4989, 0.3335, 0.0516], ["Si", 0.6658, 0.6672, 0.0498], ["Si", 0.8336, 0.9997, 0.0503], ["Si", 0.666, 0.165, 0.052], ["Si", 0.8343, 0.5013, 0.0519], ["Si", 0.9992, 0.8338, 0.0497], ["Si", 0.001, 0.3339, 0.0522], ["C", 0.1667, 0.5, 0.0635], ["C", 0.3333, 0.8333, 0.0635], ["C", 0.1667, 1.0, 0.0635], ["C", 0.3333, 0.3333, 0.0635], ["C", 0.5, 0.6667, 0.0635], ["C", 0.5, 0.1667, 0.0635], ["C", 0.6667, 0.5, 0.0635], ["C", 0.8333, 0.8333, 0.0635], ["C", 0.6667, 1.0, 0.0635], ["C", 0.8333, 0.3333, 0.0635], ["C", 0.0, 0.6667, 0.0635], ["C", 0.0, 0.1667, 0.0635], ["Si", 0.1667, 0.5, 0.1018], ["Si", 0.3333, 0.8333, 0.1018], ["Si", 0.1667, 1.0, 0.1018], ["Si", 0.3333, 0.3333, 0.1018], ["Si", 0.5, 0.6667, 0.1018], ["Si", 0.5, 0.1667, 0.1018], ["Si", 0.6667, 0.5, 0.1018], ["Si", 0.8333, 0.8333, 0.1018], ["Si", 0.6667, 1.0, 0.1018], ["Si", 0.8333, 0.3333, 0.1018], ["Si", 0.0, 0.6667, 0.1018], ["Si", 0.0, 0.1667, 0.1018], ["C", 0.1667, 0.6667, 0.1145], ["C", 0.3333, 0.0, 0.1145], ["C", 0.1667, 0.1667, 0.1145], ["C", 0.3333, 0.5, 0.1145], ["C", 0.5, 0.8333, 0.1145], ["C", 0.5, 0.3333, 0.1145], ["C", 0.6667, 0.6667, 0.1145], ["C", 0.8333, 0.0, 0.1145], ["C", 0.6667, 0.1667, 0.1145], ["C", 0.8333, 0.5, 0.1145], ["C", 0.0, 0.8333, 0.1145], ["C", 0.0, 0.3333, 0.1145], ["Si", 0.1667, 0.6667, 0.1527], ["Si", 0.3333, 0.0, 0.1527], ["Si", 0.1667, 0.1667, 0.1527], ["Si", 0.3333, 0.5, 0.1527], ["Si", 0.5, 0.8333, 0.1527], ["Si", 0.5, 0.3333, 0.1527], ["Si", 0.6667, 0.6667, 0.1527], ["Si", 0.8333, 0.0, 0.1527], ["Si", 0.6667, 0.1667, 0.1527], ["Si", 0.8333, 0.5, 0.1527], ["Si", 0.0, 0.8333, 0.1527], ["Si", 0.0, 0.3333, 0.1527], ["C", 1.0, 0.5, 0.1653], ["C", 0.1667, 0.8333, 0.1653], ["C", 0.0, 0.0, 0.1653], ["C", 0.1667, 0.3333, 0.1653], ["C", 0.3333, 0.6667, 0.1653], ["C", 0.3333, 0.1667, 0.1653], ["C", 0.5, 0.5, 0.1653], ["C", 0.6667, 0.8333, 0.1653], ["C", 0.5, 1.0, 0.1653], ["C", 0.6667, 0.3333, 0.1653], ["C", 0.8333, 0.6667, 0.1653], ["C", 0.8333, 0.1667, 0.1653], ["Si", 1.0, 0.5, 0.2036], ["Si", 0.1667, 0.8333, 0.2036], ["Si", 0.0, 0.0, 0.2036], ["Si", 0.1667, 0.3333, 0.2036], ["Si", 0.3333, 0.6667, 0.2036], ["Si", 0.3333, 0.1667, 0.2036], ["Si", 0.5, 0.5, 0.2036], ["Si", 0.6667, 0.8333, 0.2036], ["Si", 0.5, 1.0, 0.2036], ["Si", 0.6667, 0.3333, 0.2036], ["Si", 0.8333, 0.6667, 0.2036], ["Si", 0.8333, 0.1667, 0.2036], ["C", 0.1667, 0.6667, 0.2163], ["C", 0.3333, 0.0, 0.2163], ["C", 0.1667, 0.1667, 0.2163], ["C", 0.3333, 0.5, 0.2163], ["C", 0.5, 0.8333, 0.2163], ["C", 0.5, 0.3333, 0.2163], ["C", 0.6667, 0.6667, 0.2163], ["C", 0.8333, 0.0, 0.2163], ["C", 0.6667, 0.1667, 0.2163], ["C", 0.8333, 0.5, 0.2163], ["C", 0.0, 0.8333, 0.2163], ["C", 0.0, 0.3333, 0.2163], ["H", 0.1667, 0.6667, 0.238], ["H", 0.3333, 0.0, 0.238], ["H", 0.1667, 0.1667, 0.238], ["H", 0.3333, 0.5, 0.238], ["H", 0.5, 0.8333, 0.238], ["H", 0.5, 0.3333, 0.238], ["H", 0.6667, 0.6667, 0.238], ["H", 0.8333, 0.0, 0.238], ["H", 0.6667, 0.1667, 0.238], ["H", 0.8333, 0.5, 0.238], ["H", 0.0, 0.8333, 0.238], ["H", 0.0, 0.3333, 0.238], ["O", 0.661, 0.5006, 0.6257], ["Ba", 0.7542, 0.8097, 0.6274], ["Ba", 0.0505, 0.6324, 0.7539], ["B", 0.3782, 0.7287, 0.7582], ["O", 0.9091, 0.1332, 0.7345], ["O", 0.865, 0.6046, 0.8953], ["B", 0.2552, 0.6368, 0.8611], ["O", 0.6869, 0.0218, 0.6247], ["O", 0.9957, 0.8146, 0.6653], ["O", 0.6743, 0.8394, 0.9651], ["Ba", 0.5059, 0.6682, 0.9281], ["O", 0.3527, 0.0008, 0.6506], ["O", 0.6738, 0.3749, 0.5859], ["O", 0.3521, 0.1529, 0.9667], ["Ba", 0.8043, 0.0522, 0.9317], ["Ba", 0.0935, 0.3941, 0.8037], ["Ba", 0.3635, 0.4365, 0.7478], ["Ba", 0.3956, 0.8211, 0.6243], ["O", 0.8944, 0.5653, 0.6789], ["O", 0.5944, 0.0927, 0.7964], ["O", 0.6662, 0.6137, 0.7946], ["B", 0.6756, 0.0119, 0.5958], ["Ba", 0.1339, 0.6204, 0.9289], ["O", 0.0678, 0.3908, 0.742], ["Ba", 0.9718, 0.6262, 0.6219], ["O", 0.0498, 0.8118, 0.7935], ["Ba", 0.941, 0.6461, 0.8359], ["O", 0.9904, 0.472, 0.5883], ["O", 0.3395, 0.649, 0.5878], ["Ba", 0.9017, 0.3308, 0.6983], ["B", 0.0264, 0.2447, 0.7476], ["O", 0.1633, 0.8291, 0.9649], ["O", 0.9903, 0.4713, 0.9688], ["B", 0.9932, 0.3398, 0.9583], ["O", 0.3048, 0.659, 0.8876], ["B", 0.6248, 0.3152, 0.7212], ["O", 0.9187, 0.4736, 0.798], ["O", 0.5931, 0.2592, 0.6953], ["B", 0.6372, 0.0113, 0.8119], ["O", 0.6381, 0.9034, 0.8942], ["B", 0.2172, 0.3497, 0.6742], ["O", 0.5361, 0.0098, 0.5868], ["Ba", 0.335, 0.6689, 0.6917], ["Ba", 0.6176, 0.5153, 0.6795], ["O", 0.7429, 0.9818, 0.8026], ["O", 0.3179, 0.6382, 0.7805], ["B", 0.7417, 0.6058, 0.8864], ["O", 0.0029, 0.0404, 0.9013], ["Ba", 0.3106, 0.8826, 0.8049], ["Ba", 0.6668, 0.3751, 0.7842], ["O", 0.5114, 0.685, 0.6559], ["O", 0.6141, 0.5314, 0.9011], ["B", 0.6667, 0.5021, 0.5964], ["Ba", 0.2061, 0.2322, 0.9301], ["O", 0.0077, 0.0237, 0.9652], ["O", 0.3188, 0.4058, 0.6949], ["Ba", 0.6467, 0.0282, 0.749], ["O", 0.7207, 0.2949, 0.7374], ["O", 0.4276, 0.1022, 0.9252], ["O", 0.3274, 0.6627, 0.9645], ["Ba", 0.9803, 0.262, 0.6192], ["O", 0.855, 0.2162, 0.9701], ["O", 0.1639, 0.826, 0.5899], ["Ba", 0.8665, 0.8651, 0.7761], ["O", 0.5421, 0.5089, 0.585], ["O", 0.2001, 0.2346, 0.6585], ["O", 0.8033, 0.6418, 0.5872], ["O", 0.7477, 0.6844, 0.8631], ["O", 0.1054, 0.7502, 0.702], ["O", 0.561, 0.9444, 0.835], ["Ba", 0.9761, 0.8327, 0.9324], ["O", 0.1402, 0.4205, 0.6673], ["Ba", 0.6763, 0.4124, 0.9384], ["O", 0.1066, 0.2209, 0.7669], ["Ba", 0.5323, 0.6685, 0.8292], ["O", 0.1679, 0.3195, 0.5875], ["Ba", 0.8342, 0.9613, 0.8631], ["O", 0.4952, 0.0326, 0.9664], ["O", 0.4913, 0.4753, 0.9649], ["O", 0.8219, 0.6393, 0.9661], ["B", 0.4183, 0.0861, 0.9521], ["Ba", 0.3685, 0.4655, 0.6204], ["O", 0.3607, 0.1794, 0.5885], ["Ba", 0.1669, 0.0334, 0.6201], ["O", 0.1253, 0.3372, 0.9689], ["Ba", 0.5686, 0.2036, 0.6258], ["O", 0.9964, 0.3371, 0.93], ["O", 0.6628, 0.8718, 0.5859], ["O", 0.9718, 0.9892, 0.5884], ["O", 0.4699, 0.7154, 0.7401], ["O", 0.2567, 0.5337, 0.8445], ["B", 0.9979, 0.7113, 0.6824], ["O", 0.7987, 0.1405, 0.5841], ["Ba", 0.4449, 0.9442, 0.8824], ["Ba", 0.2591, 0.0433, 0.6902], ["O", 0.2139, 0.7341, 0.8504], ["O", 0.5708, 0.3993, 0.7315], ["O", 0.3417, 0.8349, 0.7537]]}, "definitions": "The barrier for holes is the channel's valence edge less the insulator's, and that for electrons is the insulator's conduction edge less the channel's. By our own rule, the glass's valence edge passes over one filled level for every 20 anions, which in oxides usually puts it 0.2 to 0.7 eV under the highest, and with nitrogen can put it further. Its conduction edge passes over up to as many empty levels that are spread over fewer than ten atoms.", "run_times": ["r²SCAN and HSE06 on the channel's crystal (8 atoms): 8 s on 16 vCPUs (Intel Xeon).", "melt, quench and vibrations of the glass with PET-MAD, 6 runs (101 atoms): 914 to 1,956 s each on 4 vCPUs (AMD EPYC, Intel Xeon).", "r²SCAN relaxation of the glass in the DFT code, 6 runs (101 atoms): 551 to 1,514 s each on 16 vCPUs (Intel Xeon).", "levels of the glass in the DFT code, once with HSE06 and twice with dielectric-dependent PBE0, 6 runs (101 atoms): 337 to 526 s each on 16 vCPUs (Intel Xeon).", "melt and quench of the insulator on the channel with PET-MAD, 10 runs (266 atoms): 547 to 7,737 s each on 16 vCPUs (AMD EPYC, Intel Xeon).", "r²SCAN relaxation of the stack in the DFT code, 10 runs (362 atoms): 236 to 728 s each on 16 vCPUs (Intel Xeon)."]}